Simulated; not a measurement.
{"formula": "Na2Cr(CO3)(SO4)", "space_group": "P2_1/m", "property": "electric field gradients and quadrupole couplings", "method": {"name": "r²SCAN+U (U = 1 eV on Cr)", "program": "dft", "known_error": "In our tests on 74 crystals, none a known magnet or with a U, 83 quadrupole couplings lay typically 10% from the measured ones, but small ones can be far off, and in four salts with nearly degenerate d orbitals Fe's Mössbauer splittings were mostly 1.6 to 3 times too large."}, "notes": ["The gradients are for atoms at rest. Vzz is the tensor's principal value of largest size. A coupling is the size of eQVzz/h, for the isotope's tabulated quadrupole moment Q (Stone, IAEA, INDC(NDS)-0833, 2021). A site's number counts its element's sites in the structure's order.", "The gradients are those of the magnetic state, whose order, uneven filling of the orbitals or slight distortion can give a site a gradient or an asymmetry that the structure's symmetry forbids. Where it makes a site's atoms differ, the largest is given. An NQR line leaves out the hyperfine field of that order, which would split it.", "The remaining notes are on the crystal's structure and ground state.", "In our tests on oxides, the gap in r²SCAN with a U missed measured ones by 0.5 eV on average, and was about as often too wide as too narrow.", "r²SCAN+U can choose the wrong magnetic order, or give one to a crystal that really has none."], "caution": "Some of these results are doubtful; see the notes after them.", "structure": {"cell": {"a": 5.072, "b": 7.211, "c": 8.689, "beta": 91.74}, "sites": [["Na", "4f", 0.2396, -0.0014, 0.2858], ["Cr", "2e", 0.7826, 0.25, 0.1346], ["C", "2e", 0.7223, 0.25, 0.4128], ["S", "2e", 0.2779, 0.25, 0.8992], ["O", "2e", 0.1628, 0.25, 0.0559], ["O", "2e", 0.5251, 0.25, 0.3116], ["O", "2e", 0.5737, 0.25, 0.9232], ["O", "2e", 0.6918, 0.25, 0.5546], ["O", "2e", 0.9524, 0.25, 0.3495], ["O", "4f", 0.1969, 0.0822, 0.8153]], "relaxed_in": "r²SCAN+U (U = 1 eV on Cr)", "starting_structure": "a calculated one from the Materials Project"}, "values": {"sites": {"Na": {"Vzz_1e21_V_per_m2": 1.12, "asymmetry": 0.94, "Vzz_axis": "at 70° to its shortest bond (to O)", "isotope": "23Na", "quadrupole_coupling_size_MHz": 2.81, "highest_NQR_line_MHz": 1.6}, "Cr": {"Vzz_1e21_V_per_m2": -4.53, "asymmetry": 0.69, "isotope": "53Cr", "quadrupole_coupling_size_MHz": 16.4, "highest_NQR_line_MHz": 8.86}, "C": {"Vzz_1e21_V_per_m2": 3.04, "asymmetry": 0.34}, "S": {"Vzz_1e21_V_per_m2": -2.16, "asymmetry": 0.86, "isotope": "33S", "quadrupole_coupling_size_MHz": 3.63, "highest_NQR_line_MHz": 2.03}, "O1": {"Vzz_1e21_V_per_m2": 13.8, "asymmetry": 0.18, "isotope": "17O", "quadrupole_coupling_size_MHz": 8.54, "highest_NQR_line_MHz": 2.55}, "O2": {"Vzz_1e21_V_per_m2": 11.3, "asymmetry": 0.43, "isotope": "17O", "quadrupole_coupling_size_MHz": 6.97, "highest_NQR_line_MHz": 2.02}, "O3": {"Vzz_1e21_V_per_m2": 14.2, "asymmetry": 0.19, "isotope": "17O", "quadrupole_coupling_size_MHz": 8.78, "highest_NQR_line_MHz": 2.61}, "O4": {"Vzz_1e21_V_per_m2": -12.9, "asymmetry": 0.71, "isotope": "17O", "quadrupole_coupling_size_MHz": 8.01, "highest_NQR_line_MHz": 2.22}, "O5": {"Vzz_1e21_V_per_m2": 11.0, "asymmetry": 0.39, "isotope": "17O", "quadrupole_coupling_size_MHz": 6.83, "highest_NQR_line_MHz": 1.99}, "O6": {"Vzz_1e21_V_per_m2": 13.3, "asymmetry": 0.06, "isotope": "17O", "quadrupole_coupling_size_MHz": 8.23, "highest_NQR_line_MHz": 2.47}}}, "ground_state": {"method": "r²SCAN+U", "program": "dft", "energy_above_hull_meV_per_atom": 136, "magnetic_order": "antiferromagnetic"}, "notes_on_the_results": {"notes": ["Where the asymmetry is near 1, Vzz's sign and axis say little.", "The remaining notes are on the crystal's structure and ground state.", "The electrons with a U may settle in several states, and this is the lowest that a search found in this cell."]}, "run_times": {"this_property": ["r²SCAN+U single point with electric field gradients (48 atoms, 72 k-points, spin-polarised): 2.2 min on 16 vCPUs (Intel Xeon)."]}}